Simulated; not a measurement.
{"formula": "CaGeN2", "space_group": "I-42d", "property": "vacancy", "of": {"defect": "Ca vacancy", "charge": 0}, "method": {"name": "r²SCAN supercell, relaxed in a fixed cell", "program": "dft", "known_error": "In 25 pure metals the vacancy's energy was 0.3 eV from the measured one on average and up to 1.1 eV off, and five vacancies other than O's in compounds with a gap were 0.2 to 1.1 eV too low; no alloy or metallic compound was checked, and of magnetic compounds only two oxides, whose O vacancies were 0.3 and 0.9 eV too high."}, "notes": ["It is in a supercell of 64 atoms that repeats every 10.5 Å.", "In the compound the chemical potential of Ca is at most its element's, and wherever it is lower, the vacancy costs less by as much.", "Only the neutral defect was calculated, though in a crystal with a gap a charged one may cost less.", "The remaining notes are on the crystal's structure and ground state.", "A real form can lie above another if it is made at high pressure or temperature. DFT can also misrank two forms, as r²SCAN puts rutile above anatase, and hcp Co above bcc.", "The gap in r²SCAN is typically 20 to 30% too narrow, by our tests."], "caution": "Some of these results are doubtful; see the notes after them.", "values": {"formation_energy_with_its_atom_put_in_its_element_eV": 5.42, "the_same_with_no_atom_moved_eV": 7.26, "element_as": "fcc Ca (space group Fm-3m)", "change_of_net_moment_muB": null}, "structure": {"cell": {"a": 5.419, "c": 7.157}, "sites": [["Ca", "4a", 0, 0, 0], ["Ge", "4b", 0, 0, 0.5], ["N", "8d", 0.3295, 0.25, 0.125]], "relaxed_in": "r²SCAN", "starting_structure": "a calculated one from the Materials Project"}, "ground_state": {"method": "r²SCAN", "program": "dft", "energy_above_hull_meV_per_atom": 7, "magnetic_order": "none"}, "notes_on_the_results": {"notes": ["Relaxing moves the nearest atoms: 4 N by 0.08 Å outwards. The distances that shorten by 0.4 Å or more, to under 3.6 Å, are 8 Ca–N from 3.15 to 2.63 Å and 4 Ca–Ge from 3.58 to 3.18 Å.", "It has no moment. A state with 1.7 μB lies 0.03 eV lower in this cell. It was set aside, since it lies higher once each has its estimated correction for band filling. That estimate is rough for such a vacancy, so its moment is unsure. The crystal's gap in r²SCAN is 3.35 eV, and the vacancy leaves 2.0 holes in the valence band or near it. Electrons or holes crowd the band of so small a cell, and an estimate of that, 0.41 eV, has been taken off the energy. Even so, the vacancy's energy can lie 0.5 eV from a lone one's.", "Many real oxides, nitrides and halides trap a hole on one or two anions beside a cation's vacancy, and a functional without exact exchange tends to spread it. So such a vacancy's empty levels may lie much deeper in the gap, and nothing here shows that it is a shallow acceptor.", "A learned potential (PET-OMat) finds the crystal itself ready to distort, which may be its own error, so DFT started from the undistorted crystal. There was no general search for other minima, and one may be lower. A further starting structure for DFT had a new bond between two of the vacancy's anions. That gave no clearly lower form. Also relaxed: the same site from a starting structure with bonded anions, 1.72 eV higher (its largest move is N's 2.58 Å, its shortest new contact is N–N at 1.29 Å and its highest filled level lies about 0.4 eV above the valence band).", "The remaining notes are on the crystal's structure and ground state.", "The crystal lies 7 meV per atom above another structure of this formula, one from our own calculations in space group Pca2_1."]}, "run_times": {"this_property": ["The learned potential PET-OMat, relaxations of a supercell with a vacancy (63 atoms, 1 defect position): 57 s on 16 vCPUs (AMD EPYC).", "r²SCAN relaxation in a fixed cell, 5 runs (2×2×2 k-mesh): from 17 s (63 atoms, 7 steps) to 59 s (63 atoms, spin-polarised, 8 steps) on 16 vCPUs (AMD EPYC), summing to 2.9 min.", "r²SCAN single point, 7 runs (63 atoms): from 16 s to 35 s (both of those: 2×2×2 k-mesh, spin-polarised) on 16 vCPUs (AMD EPYC), summing to 3.2 min.", "r²SCAN single point (63 atoms, 2×2×2 k-mesh): 40 s on 4 vCPUs (AMD EPYC).", "r²SCAN single point, 2 runs (8 atoms): 6 s (4×4×4 k-mesh) and 6 s (6×6×6 k-mesh) on 4 vCPUs (Intel Xeon).", "Together these used 1.9 vCPU-hours.", "Its runs, timed or not, include those on the perfect crystal, but not any shared ones behind its element's energy."]}}